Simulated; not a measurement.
{"formula": "La3NiPt2ZnSn2", "space_group": "Amm2", "property": "Mössbauer parameters", "of": {"nucleus": "119Sn"}, "method": {"name": "r²SCAN", "program": "dft", "known_error": "In our tests its isomer shifts missed 27 measured ones by 0.12 mm/s on average, and its splittings were typically a quarter off, and too large for tin(II)."}, "notes": ["The parameters are for atoms at rest. Velocities are for the γ ray of 23.87 keV. The splitting has the sign of eQVzz, for the excited level's tabulated quadrupole moment Q of −132 mb (Stone, IAEA, INDC(NDS)-0833, 2021).", "The isomer shift is against CaSnO₃ or SnO₂, from the density at the nucleus by a straight line that is fitted to the measured shifts of 27 sites. How well it ranks similar crystals hasn't been tested.", "Spin–orbit coupling is left out, which can move the gradients at and beside Pt and Sn. In our tests it moved some heavy elements' by next to nothing, and Bi's in Bi₂Se₃ by over half.", "Where the asymmetry is near 1, the signs and Vzz's axis say little."], "values": {"sites": {"Sn": {"isomer_shift_mm_per_s": 1.85, "quadrupole_splitting_mm_per_s": -1.0, "Vzz_1e21_V_per_m2": 10.8, "asymmetry": 0.89, "Vzz_axis": "at 51° to its shortest bond (to Ni)"}}}, "structure": {"cell": {"a": 4.123, "b": 13.106, "c": 7.544}, "sites": [["La", "2a", 0, 0, 0], ["La", "4d", 0, 0.2038, 0.3659], ["Ni", "2a", 0, 0, 0.5767], ["Pt", "4e", 0.5, 0.1646, 0.076], ["Zn", "2b", 0.5, 0, 0.3433], ["Sn", "4e", 0.5, 0.1157, 0.6878]], "relaxed_in": "r²SCAN", "starting_structure": "a calculated one from the Open Quantum Materials Database"}, "ground_state": {"method": "r²SCAN", "program": "dft", "energy_above_hull_meV_per_atom": 21, "magnetic_order": "none"}, "notes_on_the_results": {"notes": ["By Löwdin's projections, Sn's valence shell holds 1.42 s and 3.00 p electrons, of which the p orbital along the axis of Vzz holds 0.91 electrons, and the two across it 1.04 each on average. These counts move charge from anions to cations, so they compare only between sites with like neighbours, and to about 0.03 electron. In our tests an imbalance of under 0.2 electron followed the gradient poorly. In a few test crystals an s electron was worth about +3.6 mm/s of shift, and a p electron −0.4."]}, "run_times": {"this_property": ["r²SCAN single point with electric field gradients, 2 runs (9 atoms): 33 s (960 k-points) and 53 s (1,920 k-points) on 16 vCPUs (AMD EPYC).", "r²SCAN single point (9 atoms, 480 k-points): 72 s on 4 vCPUs (AMD EPYC).", "Together these used 28 vCPU-minutes."]}}